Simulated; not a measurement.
{"formula": "YCuIn", "space_group": "P-62m", "property": "plasma frequency and Fermi velocity", "method": {"name": "r²SCAN", "program": "The DFT code and BoltzTraP2 26.3.1", "known_error": "In our tests on 28 metals, its plasma frequencies missed the measured ones by 13% in the median and were mostly too high, most of all in the magnets Fe and FeSn, at 1.7 and 2.6 times the measured."}, "notes": ["BoltzTraP2 interpolated the bands from 108 irreducible k-points. The sums over the Fermi surface are at 300 K, without spin–orbit coupling. The plasma frequency is Drude's, unscreened. All electrons are taken to have one mean free path λ, which isn't calculated. Correlations that make electrons heavier are left out."], "structure": {"cell": {"a": 7.488, "c": 3.877}, "sites": [["Y", "3f", 0.4096, 0, 0], ["Cu", "1a", 0, 0, 0], ["Cu", "2d", "1/3", "2/3", 0.5], ["In", "3g", 0.7449, 0, 0.5]], "relaxed_in": "r²SCAN", "starting_structure": "a calculated one from the Materials Project"}, "values": {"plasma_frequency_eV": 3.64, "rms_fermi_velocity_1e5_m_per_s": 5.31, "resistivity_times_mean_free_path_1e-16_ohm_m2": 20.3, "lowest_plasma_frequency_eV": 2.41, "highest_plasma_frequency_eV": 5.31, "resistivity_times_mean_free_path_along_best_axis_1e-16_ohm_m2": 10.1, "resistivity_times_mean_free_path_along_worst_axis_1e-16_ohm_m2": 41.2}, "ground_state": {"method": "r²SCAN", "program": "dft", "energy_above_hull_meV_per_atom": 0, "magnetic_order": "none"}, "notes_on_the_results": {"notes": ["The plasma frequency is 2.41 eV in the ab plane and 5.31 along c, with a root mean square of 3.64.", "The resistivity times λ is 41.2 × 10⁻¹⁶ Ω m² in the ab plane and 10.1 along c, with a harmonic mean of 20.3."]}, "run_times": {"this_property": ["r²SCAN single point with band energies, 2 runs (9 atoms, 270 k-points): 51 s (bands at 56 k-points) and 69 s (bands at 108 k-points) on 4 vCPUs (AMD EPYC).", "r²SCAN single point with band energies (9 atoms, 270 k-points, bands at 320 k-points): 32 s on 16 vCPUs (Intel Xeon).", "BoltzTraP2, band interpolation and Boltzmann transport, 2 runs (9 atoms): 5 s (5 bands, 56 irreducible k-points) and 6 s (7 bands, 108 irreducible k-points) on 4 vCPUs (Intel Xeon).", "Together these used 17 vCPU-minutes."]}}